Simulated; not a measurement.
{"formula": "FeRu4Ir3", "space_group": "Pmn2_1", "property": "Mössbauer parameters", "of": {"nucleus": "99Ru"}, "method": {"name": "r²SCAN", "program": "dft", "known_error": "In our tests its isomer shifts missed 11 measured ones by 0.06 mm/s on average, of a range of 1.9."}, "notes": ["The parameters are for atoms at rest. Velocities are for the γ ray of 89.4 keV. The coupling is eQVzz, for the excited level's tabulated quadrupole moment Q of +231 mb (Stone, IAEA, INDC(NDS)-0833, 2021). A site's number counts its element's sites in the structure's order.", "The hyperfine field rests on the calculated magnetic order, leaves out its orbital and dipolar parts, which can be as large, and isn't given as a value. In our tests on two oxides, with parallel spins, it was 0.9 and 2.9 times the measured one.", "The isomer shift is against Ru metal, from the density at the nucleus by a straight line that is fitted to the measured shifts of 11 sites. Four of those are complex ions, which we calculated in salts of our own choice. We haven't compared this nucleus's calculated couplings with measured ones.", "Spin–orbit coupling is left out, which can move the gradients at and beside Ir. In our tests it moved some heavy elements' by next to nothing, and Bi's in Bi₂Se₃ by over half.", "The gradients are those of the magnetic state, whose order, uneven filling of the orbitals or slight distortion can give a site a gradient or an asymmetry that the structure's symmetry forbids.", "The remaining notes are on the crystal's structure and ground state.", "r²SCAN puts the magnetic metals Cr, Fe and Co too low in energy beside many of their compounds, so one that has been made can seem unstable, most of all where that element is among its competing phases.", "r²SCAN can give a metal moments that are too large, or that the real one lacks, and can choose the wrong order."], "values": {"sites": {"Ru1": {"isomer_shift_mm_per_s": -0.08, "quadrupole_coupling_mm_per_s": -0.07, "Vzz_1e21_V_per_m2": -0.89, "asymmetry": 0.05, "Vzz_axis": "along a", "contact_hyperfine_field_T": null}, "Ru2": {"isomer_shift_mm_per_s": -0.08, "quadrupole_coupling_mm_per_s": -0.07, "Vzz_1e21_V_per_m2": -0.85, "asymmetry": 0.75, "Vzz_axis": "along a", "contact_hyperfine_field_T": null}, "Ru3": {"isomer_shift_mm_per_s": -0.07, "quadrupole_coupling_mm_per_s": -0.05, "Vzz_1e21_V_per_m2": -0.59, "asymmetry": 0.59, "Vzz_axis": "at 48° to its shortest bond (to Ru)", "contact_hyperfine_field_T": null}}, "mean_isomer_shift_mm_per_s": -0.07}, "structure": {"cell": {"a": 8.593, "b": 5.413, "c": 4.683}, "sites": [["Fe", "2a", 0, 0.1261, 0], ["Ru", "2a", 0, 0.3727, 0.5], ["Ru", "2a", 0, 0.8733, 0.4967], ["Ru", "4b", 0.251, 0.3755, 0.8332], ["Ir", "2a", 0, 0.6222, 0.0025], ["Ir", "4b", 0.2504, 0.1231, 0.3331]], "relaxed_in": "r²SCAN", "starting_structure": "a calculated one from the Alexandria database"}, "ground_state": {"method": "r²SCAN", "program": "dft", "energy_above_hull_meV_per_atom": 39, "magnetic_order": "antiferromagnetic"}, "notes_on_the_results": {"notes": ["At Ru1 the calculation gives a contact hyperfine field of size 4.7 T.", "At Ru2 the calculation gives a contact hyperfine field of size 3.2 T.", "At Ru3, a coarser mesh of k-points changes the quadrupole coupling by 0.01 mm/s.", "At Ru3 the calculation gives a contact hyperfine field of size 3.4 T.", "By Löwdin's projections, Ru1's d orbitals hold 7.24 electrons, and dxy + dx²−y² − (dxz + dyz)/2 − dz² is +0.09, with z along the axis of Vzz; Ru2's d orbitals hold 7.25 electrons, and dxy + dx²−y² − (dxz + dyz)/2 − dz² is +0.09, with z along the axis of Vzz; Ru3's d orbitals hold 7.23 electrons, and dxy + dx²−y² − (dxz + dyz)/2 − dz² is 0.00, with z along the axis of Vzz. These counts move charge from anions to cations, so they compare only between sites with like neighbours, and to about 0.03 electron. A positive imbalance makes Vzz more positive, but uneven p orbitals, which aren't counted, often outweigh it."]}, "run_times": {"this_property": ["r²SCAN single point with electric field gradients, 2 runs (32 atoms, spin-polarised): 2.7 min (120 k-points) and 4.2 min (240 k-points) on 16 vCPUs (Intel Xeon).", "r²SCAN single point (32 atoms, 216 k-points, spin-polarised): 3.6 min on 16 vCPUs (Intel Xeon).", "Together these used 2.8 vCPU-hours."]}}